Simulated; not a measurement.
{"formula": "Ag2AlSbTe4", "space_group": "I-4", "property": "spin–orbit splittings at the band edges", "method": {"name": "r²SCAN with spin–orbit coupling", "program": "dft", "known_error": "In our tests on 11 semiconductors with no atom heavier than tellurium, r²SCAN's split-off energies were typically 5% under the measured ones (in Carrier and Wei, arXiv:cond-mat/0403409), while its gaps are usually too narrow, and its spin splittings have had only one test against measurement (Sakano et al., arXiv:1205.3005)."}, "notes": ["The bands, and so the gap, were made self-consistent with spin–orbit coupling, with no atom moved.", "Coordinates of k are in the reciprocal axes of the conventional cell.", "The remaining notes are on the crystal's structure and ground state.", "r²SCAN+rVV10 puts Cu's and Ag's filled d levels too high, so such a compound's gap is typically 0.6 to 1.1 eV too narrow, and can close.", "With spin–orbit coupling a gap in r²SCAN+rVV10 is usually too narrow, so it needn't be nearer the real one than the gap without."], "structure": {"cell": {"a": 6.465, "c": 12.782}, "sites": [["Ag", "2a", 0, 0, 0], ["Ag", "2c", 0, 0.5, 0.25], ["Al", "2b", 0, 0, 0.5], ["Sb", "2d", 0, 0.5, 0.75], ["Te", "8g", 0.2242, 0.2533, 0.3861]], "relaxed_in": "r²SCAN+rVV10", "starting_structure": "a calculated one from the Alexandria database"}, "values": {"r²SCAN_gap_without_the_coupling_eV": 0.84, "r²SCAN_gap_with_the_coupling_eV": 0.69, "valence_top_at": "near k = (0.1, 0.33, 0.01)", "conduction_bottom_at": "near k = (0.02, 0.06, 1)", "valence_spin_splitting_meV": 200, "conduction_spin_splitting_meV": 64, "conduction_spin_splitting_coefficient_α_eV_Å": 0.58}, "ground_state": {"method": "r²SCAN+rVV10", "program": "dft", "energy_above_hull_meV_per_atom": 121, "magnetic_order": "none"}, "notes_on_the_results": {"notes": ["Without the coupling, neither edge is a threefold level that lies clear of the other bands, so no split-off energy is given.", "Spins at the valence edge: the band's two branches lie 196 meV apart. The edge is a valley away from the k-points at which time reversal makes them meet, so it has no linear coefficient. Of such points the band comes nearest to the edge at the zone-boundary point k = (0.5, 0, 0.5), 280 meV lower, near which its branches part by 2αk, with α of 0.53 eV Å roughly along [0 3 1], 0.34 roughly along [1 0 0], and next to nothing at right angles to both.", "Spins at the conduction edge: the band's two branches lie 64 meV apart. The edge lies 0.064 Å⁻¹ from the zone-boundary point k = (0, 0, 1), where time reversal makes them meet, and 19 meV lower than the band there. Near that point they part by 2αk, with a linear coefficient α of 0.58 eV Å across [0 0 1] and next to nothing along it. The spins turn the opposite way to k as k goes round the point, in Dresselhaus's pattern. Their component along any one axis makes up at most 50% of their squared length, with each direction of k weighted by its splitting squared. Rashba's pattern makes up 0% of the spins' squared length, with the same weights."]}, "run_times": {"this_property": ["r²SCAN single point, 2 runs (8 atoms): 6 s (32 k-points) and 17 s (128 k-points) on 4 vCPUs (AMD EPYC).", "r²SCAN single point with band energies, 4 runs (8 atoms, 5×5×5 k-mesh): from 16 s (bands at 10 k-points) to 30 s (bands at 82 k-points) on 4 vCPUs (AMD EPYC), summing to 95 s.", "r²SCAN+SOC single point with band energies (8 atoms, 75 k-points, with a search for the band edges over many further k-points): 29 s on 16 vCPUs (AMD EPYC).", "Together these used 16 vCPU-minutes."]}}